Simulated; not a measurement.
{"formula": "Ba3PdSn2O9", "space_group": "P-3m1", "property": "relaxed structure and formation energy", "method": {"name": "r²SCAN", "program": "dft", "known_error": "On oxides and halides in our tests, it missed measured formation enthalpies by 0.07 eV per atom and volumes by 1% on average. Its competing phases and elements may have used one too. Put on one zero, their energies agreed within 0.13 meV per atom in nine of ten, but about one magnetic run in fifty ended in another state."}, "notes": ["A learned potential took the relaxation's first steps, and DFT finished it. No distortion of lower symmetry was looked for, except any that an order of spins or orbitals brings, so the crystal may be unstable against one.", "The values with spin–orbit coupling rest on a further run, with no atom moved. All the others leave it out.", "The hull is built from a list of measured and predicted phases of these elements, in the same method. Most of those were relaxed by a learned potential and then loosely by DFT, which in a few left the potential's cell as it was.", "In our tests the cohesive energies of 22 transition metals missed by 0.4 eV per atom on average, and a compound carries its elements' errors in proportion.", "A label such as Ba1 counts that element's sites, in the structure's order.", "The formation energy is relative to bcc Ba, fcc Pd (ferromagnetic in r²SCAN, unlike the real metal; the moments lower that metal by about 10 meV per Pd atom), grey Sn and O₂ molecules.", "Our list of phases has no other structure of this formula, so none was compared.", "The gap of an oxide of Zn, Cd, In or tetravalent Sn in r²SCAN is often half the real one."], "caution": "Some of these results are doubtful; see the notes after them.", "values": {"formation_energy_eV_per_atom": -2.139, "energy_above_hull_meV_per_atom": 57, "cohesive_energy_eV_per_atom": 4.96, "band_gap_eV": 0.63, "gap_is_direct": true, "least_direct_gap_eV": 0.63, "density_g_per_cm3": 7.24, "volume_Å3_per_atom": 13.75, "magnetic_order": "none", "formation_energy_with_spin_orbit_eV_per_atom": -2.138, "band_gap_with_spin_orbit_eV": 0.63, "least_direct_gap_with_spin_orbit_eV": 0.63, "dimensions_of_bonding": 3, "is_polar": false, "nearest_neighbours_Å": {"Pd–O": 2.03, "Sn–O": 2.05, "Ba–O": 2.86}, "neighbours": {"Ba1": "12 O (6 at 2.89 and 6 at 2.90 Å) [BaO₁₂ cuboctahedron]", "Ba2": "12 O (3 at 2.86, 6 at 2.90 and 3 at 2.94 Å) [BaO₁₂ cuboctahedron]", "Pd": "6 O at 2.03 Å [PdO₆ octahedron]", "Sn": "6 O (3 at 2.05 and 3 at 2.06 Å) [SnO₆ octahedron]", "O1": "2 Sn at 2.05 Å (180° apart) and 4 Ba (2 at 2.90 and 2 at 2.94 Å)", "O2": "1 Pd at 2.03 Å, 1 Sn at 2.06 Å (Pd–O–Sn 180°) and 4 Ba (1 at 2.86, 1 at 2.89 and 2 at 2.90 Å)"}, "shortest_distances_of_other_pairs_Å": {"Ba–Sn": 3.5, "Ba–Pd": 3.53}, "lowest_mixture_of_other_formulas": [{"formula": "BaSnO3", "space_group": "Pm-3m", "share_of_atoms": 0.667, "formation_energy_eV_per_atom": -2.463, "structure_is_from": "the Materials Project"}, {"formula": "BaPdO3", "space_group": "P6_3cm", "share_of_atoms": 0.333, "formation_energy_eV_per_atom": -1.664, "structure_is_by_analogy": true}], "energy_above_that_mixture_meV_per_atom": 57}, "structure": {"cell": {"a": 5.794, "c": 7.095}, "sites": [["Ba", "1a", 0, 0, 0], ["Ba", "2d", "1/3", "2/3", 0.3405], ["Pd", "1b", 0, 0, 0.5], ["Sn", "2d", "1/3", "2/3", 0.8332], ["O", "3e", 0.5, 0, 0], ["O", "6i", 0.1651, 0.8349, 0.6661]], "relaxed_in": "r²SCAN", "before_relaxation": {"source": "a calculated one from the Alexandria database", "space_group": "P-3m1", "cell": {"a": 5.881, "c": 7.197}, "sites": [["Ba", "1a", 0, 0, 0], ["Ba", "2d", "1/3", "2/3", 0.341], ["Pd", "1b", 0, 0, 0.5], ["Sn", "2d", "1/3", "2/3", 0.8336], ["O", "3e", 0.5, 0, 0], ["O", "6i", 0.1654, 0.8346, 0.6668]]}}, "notes_on_the_results": {"notes": ["With a gap as narrow as this crystal's, r²SCAN can put the wrong valley lowest, as it does in Ge.", "Through its 12 O, Ba1 shares faces with 6 Ba, 2 Pd and 6 Sn, and corners with 12 Ba. Through its 12 O, Ba2 shares faces with 6 Ba, 3 Pd and 5 Sn, and corners with 12 Ba. Through its 6 O, Pd shares faces with 8 Ba, and corners with 6 Sn. Through its 6 O, Sn shares faces with 8 Ba, and corners with 3 Pd and 3 Sn (Sn–O–Sn 180°).", "No moments survive from a start with parallel spins.", "The band gap is direct, at L."]}, "run_times": {"relaxation_and_ground_state": ["The learned potential PET-MAD, first guess at the structure, which DFT may not use (15 atoms): 12 s on 4 vCPUs (AMD EPYC).", "r²SCAN single point, 4 runs (15 atoms): from 9 s (72 k-points) to 15 s (288 k-points) on 4 vCPUs (AMD EPYC), summing to 53 s.", "r²SCAN relaxation (15 atoms, 100 k-points, 6 steps): 14 s on 16 vCPUs (AMD EPYC).", "r²SCAN single point with band energies (15 atoms, 135 k-points, bands at 75 k-points): 12 s on 16 vCPUs (AMD EPYC).", "r²SCAN single point with band energies, 2 runs (15 atoms, 135 k-points): 15 s (bands at 11 k-points) and 16 s (bands at 28 k-points) on 4 vCPUs (AMD EPYC).", "r²SCAN+SOC single point with band energies (15 atoms, 72 k-points, bands at 9 k-points): 13 s on 16 vCPUs (AMD EPYC).", "Together these used 17 vCPU-minutes."]}}